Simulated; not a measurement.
{"formula": "Sc5SeS4", "space_group": "R-3m", "property": "relaxed structure and formation energy", "method": {"name": "r²SCAN", "program": "dft", "known_error": "On compounds other than oxides and halides in our tests, it missed measured formation enthalpies by 0.06 eV per atom and volumes by 1.6% on average. Its competing phases and elements may have used any of our builds. Put on one zero, their energies agreed within 0.13 meV per atom in nine of ten, but about one magnetic run in fifty ended in another state."}, "notes": ["A learned potential took the relaxation's first steps, and DFT finished it. No distortion of lower symmetry was looked for, except any that an order of spins or orbitals brings, so the crystal may be unstable against one.", "The hull is built from a list of measured and predicted phases of these elements, in the same method. Most of those were relaxed by a learned potential and then loosely by DFT, which in a few left the potential's cell as it was.", "In our tests the cohesive energies of 22 transition metals missed by 0.4 eV per atom on average, and a compound carries its elements' errors in proportion.", "The states at the Fermi level are averaged over about 0.1 eV.", "A label such as Sc1 counts that element's sites, in the structure's order.", "The formation energy is relative to hcp Sc (ferromagnetic in r²SCAN, unlike the real metal; the moments lower that metal by about 40 meV per Sc atom), trigonal Se and orthorhombic S₈.", "Our list of phases has no other structure of this formula, so none was compared."], "structure": {"cell": {"a": 3.717, "c": 45.606}, "sites": [["Sc", "3a", 0, 0, 0], ["Sc", "6c", 0, 0, 0.2045], ["Sc", "6c", 0, 0, 0.3995], ["Se", "3b", 0, 0, 0.5], ["S", "6c", 0, 0, 0.098], ["S", "6c", 0, 0, 0.3006]], "relaxed_in": "r²SCAN", "before_relaxation": {"source": "a calculated one from the Alexandria database", "space_group": "R-3m", "cell": {"a": 3.729, "c": 45.624}, "sites": [["Sc", "3a", 0, 0, 0], ["Sc", "6c", 0, 0, 0.2046], ["Sc", "6c", 0, 0, 0.3993], ["Se", "3b", 0, 0, 0.5], ["S", "6c", 0, 0, 0.0979], ["S", "6c", 0, 0, 0.3007]]}}, "values": {"formation_energy_eV_per_atom": -2.048, "energy_above_hull_meV_per_atom": 33, "cohesive_energy_eV_per_atom": 5.5, "band_gap_eV": 0.0, "states_at_fermi_level_per_eV_per_atom": 0.59, "unenhanced_sommerfeld_coefficient_mJ_per_K2_per_mol_of_atoms": 1.39, "density_g_per_cm3": 3.94, "volume_Å3_per_atom": 18.19, "magnetic_order": "none", "dimensions_of_bonding": 3, "is_polar": false, "nearest_neighbours_Å": {"Sc–S": 2.57, "Sc–Se": 2.75}, "neighbours": {"Sc1": "6 S at 2.61 Å [ScS₆ octahedron]", "Sc2": "3 S at 2.57 Å, 3 Se at 2.75 Å and 3 Sc at 3.58 Å [ScS₃Se₃ octahedron, angles 85 to 93°]", "Sc3": "6 S (3 at 2.59 and 3 at 2.63 Å) and 3 Sc at 3.58 Å [ScS₆ octahedron]", "Se": "6 Sc at 2.75 Å", "S1": "6 Sc (3 at 2.57 and 3 at 2.59 Å)", "S2": "6 Sc (3 at 2.61 and 3 at 2.63 Å)"}, "lowest_mixture_of_other_formulas": [{"formula": "ScS", "space_group": "P6_3/mmc", "share_of_atoms": 0.6, "formation_energy_eV_per_atom": -2.123, "structure_is_by_analogy": true}, {"formula": "Sc2SeS", "space_group": "P6_3/mmc", "share_of_atoms": 0.4, "formation_energy_eV_per_atom": -2.017, "structure_is_by_analogy": true}], "energy_above_that_mixture_meV_per_atom": 33}, "notes_on_the_results": {"notes": ["Through their 6 S, Sc1 and Sc3 each share edges with 12 Sc, and corners with 6 Sc (Sc–S–Sc 179°). Through its 3 Se and 3 S, Sc2 shares edges with 12 Sc, and corners with 6 Sc (Sc–S/Se–Sc 179 to 180°).", "The relaxed crystal is itself among the listed phases, one from Alexandria.", "No lower state came from starting with parallel or opposed spins. The first, coarse run had moments, which died in the relaxation."]}, "run_times": {"relaxation_and_ground_state": ["The learned potential PET-MAD, first guess at the structure, which DFT may not use (10 atoms): 7 s on 4 vCPUs (AMD EPYC).", "r²SCAN single point, 10 runs (10 atoms): from 8 s (64 k-points, spin-polarised) to 16 s (200 k-points, spin-polarised, light settings) on 4 vCPUs, summing to 1.9 min.", "r²SCAN single point, 3 runs (20 atoms, 100 k-points, spin-polarised, light settings): 7 to 10 s each on 16 vCPUs (AMD EPYC), summing to 25 s.", "r²SCAN relaxation, 3 runs (10 atoms, 4 steps): from 8 s (675 k-points) to 11 s (200 k-points, spin-polarised) on 16 vCPUs (AMD EPYC), summing to 28 s.", "r²SCAN single point with band energies (10 atoms, 242 k-points, bands at 148 k-points): 19 s on 16 vCPUs (Intel Xeon).", "Together these used 27 vCPU-minutes."]}}